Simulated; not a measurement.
{"material": "amorphous In₆₇Sn₂₈Zn₅ oxide", "family": "amorphous oxide semiconductors", "design": {"base": "In", "second": "Zn", "second_percent": 5, "third": "Sn", "third_percent": 28, "fourth": null, "fourth_percent": 0}, "nominal_atomic_percent": {"In": 25.62, "O": 61.76, "Sn": 10.71, "Zn": 1.91}, "method": "One cell of this glass, which learned potentials quenched from the melt and DFT then relaxed. One cell's values scatter about the glass's. Springs kept the hot anions from pairing. So fast a quench leaves more disorder than a real glass has, and the composition may really crystallise or unmix. VASP then calculated the cells in r²SCAN+rVV10 at one k-point, without spin. A cell counts as relaxed if no force is over 0.15 eV/Å. A learned potential proposes how the ions follow a strain or a field, and directions in which it slides are pinned. That can leave one cell's modulus a fifth too high. The moduli are Voigt's averages, an upper bound. Neighbours are counted within 1.32 times the cation's usual distance to its three nearest anions, and their means are over the cations. The mean bond length averages each kind of bond's median. The formation energy is from the elements' crystals and molecules, whose runs had their own cutoff and k-meshes, with no correction. The electrons' responses are plain r²SCAN's. ε∞ is from our DFT code, by perturbation theory on a 3×3×3 mesh, with the cells as VASP had relaxed them. The ions' part of κ is VASP's, with Born charges from a finite field at one k-point. The spectrum is VASP's, of independent electrons on a 3×3×3 mesh, with the empty bands raised by HSE06's shift. Tauc's line is fitted where α is 30,000 to 200,000 per cm, and no gap is given where it ends well below the cells' lowest transitions. The index is at 633 nm, from our DFT code's ε∞, with that spectrum's dispersion.", "check_against_measurements": {"summary": "Against measurements on dense films and bulk glasses of oxides and oxynitrides, this method's mean error, and its root-mean-square error in a change, were: density 1% low and 5% (45 cases); Young's modulus 18% low and 21% (29 cases); index 1% high and 3% (34 cases); dielectric constant κ 3% low and 37% (76 cases); Tauc gap 13% low and 23% (31 cases, and 1 with no value). Over amorphous materials of all sorts, they were 1% high and 2% for 50 bond lengths, and 1% high and 13% for 53 coordination numbers. No formation energy or thermal conductivity was compared. Those cases had ε∞ from VASP's finite field at one k-point, so the index and κ with our DFT code's ε∞ haven't been compared with measurements.", "properties": {"density": {"bar": "met", "least_change_taken_as_resolved": "12%"}, "Young's modulus": {"bar": "missed, with an error in a change of 21% (23% among films), against a bar of 11% and 64% for predicting no change", "least_change_taken_as_resolved": "26%"}, "refractive index": {"bar": "missed, with an error in a change of 4.1% among films, against a bar of 3.5% and 19% for predicting no change", "least_change_taken_as_resolved": "7%"}, "dielectric constant κ": {"bar": "missed, with an error in a change of 37% (45% among films), against a bar of 15% and 90% for predicting no change", "least_change_taken_as_resolved": "57%"}, "mean bond length": {"bar": "missed, with an error in a change of 2.7% among films, against a bar of 2% and 22% for predicting no change", "least_change_taken_as_resolved": "4%"}, "mean coordination number": {"bar": "missed, with an error in a change of 13% (15% among films), against a bar of 10% and 69% for predicting no change", "least_change_taken_as_resolved": "17%"}}}, "atoms_in_the_cell": {"In": 26, "O": 63, "Sn": 11, "Zn": 2}, "density_g_per_cm3": 6.661, "youngs_modulus_gpa": 101.712, "mean_coordination": 5.641, "mean_bond_length_angstrom": 2.122, "formation_energy_ev_per_atom": -1.754, "static_dielectric_constant": 17.43, "refractive_index": 2.188, "bulk_modulus_gpa": 110.038, "shear_modulus_gpa": 37.785, "electronic_dielectric_constant": 4.448, "hse06_gap_between_levels_at_gamma_ev": 2.072, "failures": [], "structure_from_the_learned_potential": {"cubic_cell_side_angstrom": 11.085, "positions_angstrom": {"In": [[1.832, 10.151, 9.312], [1.347, 10.727, 3.301], [10.418, 9.982, 6.707], [1.631, 2.492, 10.374], [7.399, 3.549, 8.309], [4.53, 0.494, 0.527], [1.593, 6.089, 9.828], [3.746, 5.403, 4.914], [7.587, 9.064, 1.309], [0.947, 4.515, 1.726], [10.302, 3.087, 7.555], [5.699, 0.064, 3.534], [2.962, 4.011, 7.639], [9.757, 2.133, 4.174], [6.526, 7.554, 4.154], [3.806, 6.193, 1.683], [8.999, 5.792, 2.741], [3.225, 2.725, 3.237], [4.838, 9.197, 6.765], [7.838, 2.41, 1.2], [7.811, 11.034, 9.481], [9.07, 6.623, 6.017], [6.677, 5.933, 0.414], [9.711, 5.187, 10.599], [0.572, 8.109, 1.229], [6.811, 3.68, 4.764]], "O": [[8.303, 4.468, 1.02], [0.602, 0.663, 10.23], [4.238, 1.026, 2.483], [7.57, 10.551, 2.869], [2.03, 6.654, 0.69], [3.632, 1.745, 10.132], [8.383, 6.801, 10.77], [7.327, 7.17, 2.191], [5.622, 9.833, 1.168], [5.927, 7.495, 6.119], [6.214, 5.054, 9.514], [8.417, 2.728, 5.89], [1.013, 10.922, 7.389], [11.078, 9.748, 4.64], [2.584, 4.882, 2.984], [9.008, 0.008, 5.46], [5.253, 8.029, 8.604], [3.566, 2.019, 7.027], [10.983, 2.008, 5.868], [8.774, 0.736, 0.198], [8.115, 6.958, 7.88], [7.524, 9.123, 10.317], [1.55, 5.564, 7.83], [6.819, 4.719, 6.75], [5.707, 10.967, 9.804], [2.278, 1.052, 4.454], [8.177, 1.473, 8.135], [0.538, 4.272, 10.748], [1.822, 6.382, 5.22], [2.14, 3.688, 5.514], [1.849, 8.529, 3.125], [10.237, 4.84, 6.419], [7.727, 5.61, 4.396], [8.447, 8.358, 4.733], [9.695, 9.167, 1.91], [4.19, 5.588, 6.992], [1.219, 2.675, 8.157], [10.616, 6.159, 1.47], [6.146, 1.495, 4.966], [1.951, 2.646, 1.467], [5.545, 2.695, 8.618], [5.07, 4.627, 1.023], [10.646, 6.654, 9.43], [9.111, 9.762, 8.288], [6.054, 2.16, 0.256], [4.536, 6.854, 3.554], [1.157, 10.228, 1.339], [2.969, 8.57, 6.009], [4.822, 3.817, 4.164], [3.369, 9.924, 10.765], [2.005, 8.083, 8.919], [8.002, 2.656, 3.194], [10.36, 0.562, 2.823], [10.424, 6.397, 4.257], [10.819, 3.843, 3.419], [5.159, 9.422, 4.478], [10.649, 9.145, 10.567], [3.551, 10.436, 8.0], [9.216, 3.705, 9.198], [6.1, 10.914, 7.21], [3.135, 4.339, 9.769], [5.035, 7.24, 0.291], [10.934, 7.918, 6.614]], "Sn": [[5.106, 8.965, 10.38], [9.168, 8.035, 9.379], [1.769, 7.389, 7.069], [0.532, 4.822, 5.004], [1.748, 1.461, 6.398], [4.664, 0.915, 8.35], [7.486, 0.951, 6.3], [4.881, 3.554, 10.395], [6.045, 6.322, 7.731], [10.526, 10.902, 0.611], [9.25, 9.956, 3.757]], "Zn": [[0.566, 7.86, 4.439], [3.491, 8.461, 4.106]]}}, "structure_relaxed_by_dft": {"cubic_cell_side_angstrom": 11.062, "positions_angstrom": {"In": [[1.792, 10.1, 9.318], [1.403, 10.718, 3.262], [10.399, 9.961, 6.668], [1.613, 2.487, 10.345], [7.371, 3.541, 8.306], [4.458, 0.482, 0.56], [1.591, 6.051, 9.794], [3.781, 5.431, 4.918], [7.553, 9.049, 1.309], [0.965, 4.533, 1.699], [10.272, 3.083, 7.503], [5.684, 0.078, 3.521], [2.953, 3.996, 7.611], [9.754, 2.137, 4.155], [6.538, 7.545, 4.148], [3.778, 6.213, 1.704], [8.986, 5.749, 2.736], [3.202, 2.732, 3.277], [4.84, 9.185, 6.754], [7.803, 2.377, 1.217], [7.78, 10.996, 9.435], [9.093, 6.611, 5.991], [6.647, 5.913, 0.431], [9.681, 5.174, 10.576], [0.562, 8.083, 1.215], [6.8, 3.683, 4.757]], "O": [[8.267, 4.438, 1.015], [0.582, 0.678, 10.221], [4.139, 0.975, 2.526], [7.565, 10.571, 2.842], [2.011, 6.614, 0.687], [3.594, 1.725, 10.116], [8.337, 6.772, 10.717], [7.323, 7.148, 2.183], [5.579, 9.805, 1.199], [5.899, 7.464, 6.099], [6.183, 5.037, 9.512], [8.412, 2.737, 5.888], [1.01, 10.873, 7.398], [0.023, 9.751, 4.596], [2.547, 4.911, 3.016], [8.973, 0.001, 5.435], [5.272, 8.024, 8.593], [3.573, 2.003, 7.022], [10.955, 1.943, 5.853], [8.735, 0.743, 0.178], [8.104, 6.929, 7.842], [7.515, 9.105, 10.298], [1.528, 5.53, 7.793], [6.752, 4.68, 6.741], [5.683, 10.944, 9.817], [2.284, 1.03, 4.479], [8.181, 1.472, 8.121], [0.521, 4.248, 10.715], [1.854, 6.384, 5.208], [2.152, 3.653, 5.474], [1.887, 8.495, 3.076], [10.25, 4.818, 6.348], [7.729, 5.609, 4.408], [8.453, 8.358, 4.71], [9.672, 9.15, 1.883], [4.16, 5.606, 7.003], [1.211, 2.662, 8.13], [10.576, 6.15, 1.441], [6.121, 1.507, 4.96], [1.997, 2.671, 1.463], [5.547, 2.657, 8.663], [5.018, 4.63, 1.043], [10.631, 6.648, 9.414], [9.081, 9.727, 8.24], [5.968, 2.145, 0.364], [4.559, 6.859, 3.545], [1.154, 10.201, 1.319], [2.975, 8.564, 5.992], [4.819, 3.83, 4.141], [3.332, 9.884, 10.763], [2.043, 8.035, 8.913], [7.997, 2.688, 3.199], [10.343, 0.584, 2.777], [10.437, 6.402, 4.21], [10.797, 3.84, 3.375], [5.181, 9.418, 4.49], [10.645, 9.138, 10.516], [3.535, 10.394, 8.002], [9.205, 3.733, 9.143], [6.1, 10.895, 7.219], [3.122, 4.328, 9.745], [5.006, 7.227, 0.298], [10.934, 7.904, 6.587]], "Sn": [[5.076, 8.948, 10.368], [9.143, 8.012, 9.346], [1.791, 7.365, 7.056], [0.579, 4.828, 4.937], [1.746, 1.433, 6.411], [4.64, 0.899, 8.361], [7.472, 0.961, 6.288], [4.851, 3.538, 10.408], [6.035, 6.31, 7.723], [10.49, 10.885, 0.61], [9.248, 9.954, 3.725]], "Zn": [[0.607, 7.862, 4.421], [3.512, 8.476, 4.086]]}}, "run_times": ["r²SCAN response to a field in our DFT code, 4 runs (102 atoms): 29 to 43 s each on one H100."]}